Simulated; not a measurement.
{"material": "AuSn with Zn on 4 of 10 Au sites and Al on 4 of 10 Sn sites", "family": "alloyed compounds of solder joints and wire bonds", "design": {"compound": "AuSn", "pad_additive": "Zn", "pad_percent": 40, "solder_additive": "Al", "solder_percent": 40}, "formula": "Au3Zn2Sn3Al2", "started_from": "a measured structure of the plain compound (Zeitschrift für Physikalische Chemie, Abteilung B: Chemie der Elementarprozesse, Aufbau der Materie 14, 91, 1931; Crystallography Open Database 1510301)", "space_group_of_that_start": "P6_3/mmc", "method": "r²SCAN, at 0 K, with the cell and atoms relaxed and without spin–orbit coupling", "check_against_measurements": {"summary": "For plain compounds the change of volume passed its check against diffraction, where differences between two missed by 1.6 percentage points (root mean square, 106 crystals), or 2.1 for those of Fe and Co (19). So did an additive's effect on it in alloys without Fe or Co, missing by 0.8 in 10 series. The heat was compared with calorimetry on 52 crystals, and on 11 additions, whose effects it missed by 3.7 kJ for each mole of atoms, against a bar of 2.5, and the energy above rivals is unchecked.", "properties": {"change of volume": {"bar": "missed, with an error in an additive's effect of 1.01 percentage points in alloys with Fe or Co, the only ones that missed, against a bar of 1 and 1.7 for predicting no change", "least_change_taken_as_resolved": "2.2 percentage points"}, "heat of reaction": {"bar": "missed, with an error in a change of 11 kJ for each mole of atoms, against a bar of 8 and 27 for predicting no change", "least_change_taken_as_resolved": "11.1 kJ/mol of atoms"}}}, "warnings": "The compound is in the lowest of the ordered structures that were tried, which isn't always the one that is known, and it may form only when hot or under pressure. Most measured compounds of Cu, Ni, Fe and Co give out more heat than is calculated, so a positive heat needn't mean that one doesn't form. The rivals are the elements and a list of binary compounds, calculated in the same way, with no solid solutions or ternary compounds. Phonons aren't tested.", "volume_change_on_forming_from_the_solid_elements_percent": 5.14, "heat_of_formation_kJ_per_mole_of_atoms": -15.76, "energy_above_its_rivals_kJ_per_mole_of_atoms": 9.46, "rivals_lowest_mixture_by_shares_of_the_atoms": {"Sn": 0.033, "AuAl2": 0.3, "AuSn2": 0.4, "AuZn3": 0.267}, "largest_move_of_an_atom_on_relaxing_angstrom": 0.96, "largest_strain_of_the_cells_shape_percent": 3.5, "passes_the_test_of_stability": false, "test_of_stability": "On relaxing, no atom moves by over 0.6 Å and the cell's shape strains by at most 12%. The crystal also lies at most 5 kJ for each mole of atoms above its rivals, or, if the compound without additives already lies above its own rivals, at most 5 kJ more than that.", "volume_cubic_angstrom_per_atom": 20.606, "density_g_per_cm3": 9.12, "structure_before_relaxing": {"cell_angstrom": [[6.8379, 0.0, 0.0], [0.0, 7.3, 0.0], [-0.3435, -3.65, 8.2972]], "symbols": ["Au", "Au", "Al", "Sn", "Au", "Zn", "Sn", "Al", "Au", "Zn", "Sn", "Al", "Au", "Zn", "Sn", "Sn", "Au", "Zn", "Al", "Sn"], "fractional_positions": [[0.8, 0.4, 0.8], [0.5, 0.5, 0.0], [0.45, 0.18333, 0.7], [0.15, 0.61667, 0.9], [0.6, 0.8, 0.6], [0.3, 0.9, 0.8], [0.25, 0.58333, 0.5], [0.95, 0.01667, 0.7], [0.0, 0.0, 0.0], [0.7, 0.1, 0.2], [0.65, 0.78333, 0.9], [0.35, 0.21667, 0.1], [0.4, 0.2, 0.4], [0.1, 0.3, 0.6], [0.05, 0.98333, 0.3], [0.75, 0.41667, 0.5], [0.2, 0.6, 0.2], [0.9, 0.7, 0.4], [0.85, 0.38333, 0.1], [0.55, 0.81667, 0.3]]}, "structure_after_relaxing": {"cell_angstrom": [[6.8168, 0.0858, 0.1828], [0.0878, 7.3837, -0.0175], [-0.1673, -3.7189, 8.1947]], "symbols": ["Au", "Au", "Al", "Sn", "Au", "Zn", "Sn", "Al", "Au", "Zn", "Sn", "Al", "Au", "Zn", "Sn", "Sn", "Au", "Zn", "Al", "Sn"], "fractional_positions": [[0.8306, 0.39232, 0.7937], [0.50634, 0.36663, -0.00733], [0.53418, 0.1787, 0.66613], [0.1739, 0.63027, 0.89686], [0.59834, 0.81167, 0.60609], [0.29811, 1.01857, 0.8093], [0.25265, 0.60372, 0.52121], [0.91299, 0.01036, 0.71744], [-0.00511, 0.01302, -0.00395], [0.65215, 0.14233, 0.15916], [0.64797, 0.76578, 0.89945], [0.26984, 0.24404, 0.14957], [0.39867, 0.20064, 0.40197], [0.15677, 0.23202, 0.63947], [0.03699, 1.00621, 0.30551], [0.75583, 0.39954, 0.48959], [0.17592, 0.60201, 0.19973], [0.89175, 0.70473, 0.40421], [0.87783, 0.38531, 0.07502], [0.53431, 0.79215, 0.27684]]}, "additives_sites": "One ordered arrangement, the lowest that the learned potential PET-MAD found on relaxing candidates. It also gave the starting volume.", "run_times": ["search of arrangements with the learned potential PET-MAD (20 atoms): 100 s on 16 vCPUs (Intel Xeon).", "r²SCAN relaxation of the cell, 2 runs (20 atoms): 1,040 to 1,838 s each on 16 vCPUs (AMD EPYC, Intel Xeon).", "r²SCAN bands in the DFT code (20 atoms): 240 s on 16 vCPUs (Intel Xeon)."]}